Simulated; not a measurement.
{"formula": "CuCo2O4", "space_group": "I4_1/amd", "property": "band gap", "method": {"name": "HSE06, without phonons or spin–orbit coupling", "program": "dft", "known_error": "In our tests on nine magnetic oxides of copper, HSE06's gap was always wider than the measured one, by 1.4 eV on average."}, "notes": ["The least direct gap is taken within one spin.", "If this gap lies between the filled and the empty d levels of Co, HSE06 may overstate it, since in pyrite it sets such levels over 1 eV farther apart than GW does (Zhang and Jiang, 2021, Front. Chem. 9, 747972).", "HSE06's band edges were sought on its k-mesh, at points where the ground state's bands lie at or near their edges, and where its own levels pointed to a narrower gap. So a place that symmetry doesn't fix is usually taken from those bands, and is only rough.", "Coordinates of k are in the reciprocal axes of the conventional cell.", "The remaining notes are on the crystal's structure and ground state.", "r²SCAN binds monovalent Cu in oxides too weakly against divalent Cu and the metal, by about 0.1 eV for each Cu atom in our test against measurement. So it makes Cu₂O unstable against CuO and Cu, though the real one is stable.", "r²SCAN+U can choose the wrong magnetic order, or give one to a crystal that really has none."], "caution": "The crystal's structure or ground state is in some doubt; see the notes after the results.", "structure": {"origin_choice": 2, "cell": {"a": 5.861, "c": 7.481}, "sites": [["Cu", "4a", 0, 0.75, 0.125], ["Co", "8d", 0, 0, 0.5], ["O", "16h", 0, 0.0402, 0.2475]], "relaxed_in": "r²SCAN+U (U = 2.3 eV on Co)", "starting_structure": "a calculated one from the Open Quantum Materials Database"}, "values": {"band_gap_eV": 2.48, "gap_type": "indirect", "valence_top_at": "near k = (0, 0, 0.67)", "conduction_bottom_at": "Γ", "least_direct_gap_eV": 2.61, "least_direct_gap_at": "near k = (0.2, 0.2, 0)", "sizes_of_the_largest_moments_within_atomic_spheres_μB": {"Cu": 0.75}}, "measured": ["Measured on CuCo2O4 (spinel, Fd-3m): optical gap 1.38 eV (powder, direct transition, 32 nm crystallites, diffuse reflectance)."], "ground_state": {"method": "r²SCAN+U", "program": "dft", "energy_above_hull_meV_per_atom": 21, "band_gap_eV": 0.29, "magnetic_order": "ferromagnetic", "kind_of_order_is_decided_in_this_method": false}, "notes_on_the_results": {"notes": ["Both edges belong to the minority spin.", "The remaining notes are on the crystal's structure and ground state.", "The crystal's relaxation began in space group Fd-3m with 14 atoms in the primitive cell, and didn't keep that symmetry.", "One compound that might be among its lowest competing phases, Cu₅Co₁₉O₃₂ (structure by analogy, space group R3m, with 56 atoms in its primitive cell), went uncalculated, so the energy above the hull may be too low."]}, "run_times": {"this_property": ["HSE06 single point with band energies, 2 runs (14 atoms, 75 k-points, spin-polarised): 33 s (bands at 6 k-points) and 34 s (bands at 7 k-points) on 16 vCPUs (AMD EPYC)."]}}